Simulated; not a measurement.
{"formula": "Hf2NiGeSi", "space_group": "C2/m", "property": "band gap", "method": {"name": "HSE06, without phonons or spin–orbit coupling", "program": "dft", "known_error": "In our tests HSE06 closed several narrow gaps, of up to 0.3 eV, and an optical one of 0.75 eV. A zero can also be false where the real crystal has a lower symmetry."}, "structure": {"cell": {"a": 9.725, "b": 3.88, "c": 9.518, "beta": 117.92}, "sites": [["Hf", "4i", 0.001, 0, 0.1708], ["Hf", "4i", 0.1882, 0, 0.6069], ["Ni", "4i", 0.2776, 0, 0.1453], ["Ge", "4i", 0.475, 0, 0.6209], ["Si", "4i", 0.3538, 0, 0.9367]], "relaxed_in": "r²SCAN", "starting_structure": "a guess, made by putting other elements into another crystal's structure, and relaxing or resizing it with learned potentials"}, "values": {"band_gap_eV": 0.0}, "ground_state": {"method": "r²SCAN", "program": "dft", "energy_above_hull_meV_per_atom": 0, "band_gap_eV": 0.0, "band_gap_with_spin_orbit_eV": 0.0, "magnetic_order": "none"}, "run_times": {"this_property": ["HSE06 single point with band energies (10 atoms, 135 k-points, bands at 11 k-points): 49 s on 16 vCPUs (AMD EPYC)."]}}